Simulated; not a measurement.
{"step": "(CH3)3CNH2* + O* → (CH3)3CNH* + OH*", "face": "Mo(110)", "about": "Part of a network of reactions for the thermal atomic layer deposition of Mo on itself. The slab was cut from the crystal at rev-vdW-DF2's lattice (a = 3.149 Å), and is 6.7 Å thick, with its lowest 50% of atoms held. In rev-vdW-DF2's tests of this slab with Cl, CO and an adatom, a finer k-mesh than the energies' moved an energy of adsorption by up to 0.03 eV (1.5%), a wider cell (where the site was the same) by 0.02 eV (0.8%), and more held layers by 0.02 eV (0.9%), where the percentages are of those energies' mean size. ", "method": "Plane-wave PAW DFT in our DFT code. rev-vdW-DF2 made the structures and vibrations, from starts that learned potentials proposed, and r²SCAN+rVV10, optB88-vdW and RPBE are single points on those structures. optB88-vdW is close kin to rev-vdW-DF2, so their agreement shows little, and RPBE has no dispersion, so it binds large fragments too weakly. A star marks what is adsorbed. Each fragment is alone in its cell on a clean face, where a film that grows is crowded and rough. Energies are electronic, with no zero-point energy unless they say so. The slab is Mo64, with its lowest 32 atoms held, in a cell of 1.12 nm² by 25 Å, with a dipole correction. Its k-mesh is 2×2 shifted for structures and 3×3 for energies, which are extrapolated from a Gaussian smearing of 0.2 eV. Each energy had a search for lower electronic states. rev-vdW-DF2's also tested for a magnet, and the other methods have spin only where it found one. Wavenumbers are with the slab held still, so by the reduced mass the stretch of a bond to one of its atoms is too low, by up to about half where that atom is much the lighter. Reactants and products are each at their lowest found, and apart, from runs that aren't among those timed here. Atoms count as bonded within 1.22 times the sum of their covalent radii plus 0.1 Å, and hollows of different stacking aren't told apart.", "search": "The learned potential PET-MAD began 18 scans and 40 guesses with the bonds half made, and refined the lowest, which it also tried at 24 other places. Another learned potential climbed from 32 copies of the lowest tops. DFT tried 4 of the lowest paths, and a lower one may exist. Moves between sites and conformers are taken to be faster than the step. One calculator jumped between all these structures, which is the likely cause of any warning on its trajectory's energy.", "known_errors": ["Against 15 barriers of small molecules on Ru, Rh, Ir and NiAl, derived from measurements (three are those of functionals that match molecular beams, one of them RPBE), the mean absolute error was 0.41 eV (46% of the mean size) in rev-vdW-DF2, 0.50 (55%) in r²SCAN+rVV10, 0.35 (39%) in optB88-vdW and 0.16 (18%) in RPBE. On average rev-vdW-DF2 put the 7 from the gas 0.56 eV (77%) too low, the 5 splittings on the surface 0.29 eV (31%) too low and the 3 recombinations 0.28 eV (22%) too high. In rev-vdW-DF2, 29 differences between them of over 0.2 eV (0.87 on average) were 58% off, and 86% had the right sign. So rev-vdW-DF2 missed our pass mark (0.2 eV and 25%, with differences under 50% off and 85% right in sign). RPBE met it. Trends between faces are barely tested. No measured case had a halogen, a precursor or a large ligand, or was on Mo or a silicide.", "A random 162 steps were searched again on PET-MAD alone, about three times as hard and from another seed. In rev-vdW-DF2 its top was over 0.1 eV lower (about 14% of a typical barrier) in 24, and that much higher in 11. Only 10 of the lower ones were converged saddles that lead to the products, and those were at most 0.5 eV lower.", "As a test of the program alone, VASP made r²SCAN+rVV10 single points on the same structures for 1099 steps of smaller fragments without spin. Its barriers differed from our DFT code's by a mean 0.004 eV (0.6% of their mean size), and by at most 0.03."], "outcome": "The top is a saddle that was converged on DFT's forces, with a negative curvature along its mode. DFT relaxations from its two sides gave the structures before and after it. Those could stop at 0.05 eV/Å, so either may be a shelf and no true minimum.", "top_above_the_reactants_eV": {"rev-vdW-DF2": 0.91, "r²SCAN+rVV10": 0.93, "optB88-vdW": 0.92, "RPBE": 1.04, "range": "0.13 eV, 14% of their mean size (0.02 eV without RPBE)"}, "reaction_energy_eV": {"rev-vdW-DF2": 0.24, "r²SCAN+rVV10": 0.2, "optB88-vdW": 0.28, "RPBE": 0.53, "range": "0.33 eV, 106% of their mean size (0.08 eV without RPBE)", "signs": "agree"}, "rates": {"about": "By transition-state theory, at kT/h over the highest in free energy of the top and the two sides, with no tunnelling, diffusion or count of equivalent paths. Where two fragments meet, a constant is per site, and is to be multiplied by both coverages. The adsorbate's atoms vibrate harmonically on a rigid slab, with imaginary modes and those under 50 cm⁻¹ raised to that, which understates the entropy of what is loosely bound.", "°C": [200, 300, 400], "forward": {"rev-vdW-DF2_zero_point_change_to_the_top_eV": -0.12, "rev-vdW-DF2_prefactor_over_the_top_at_300_°C_per_s": "2.1e+12", "log10_rate_constant_per_s": {"rev-vdW-DF2": [3.8, 5.3, 6.4], "r²SCAN+rVV10": [3.6, 5.1, 6.2], "optB88-vdW": [3.7, 5.2, 6.3], "RPBE": [2.4, 4.2, 5.4], "range": [1.4, 1.1, 1.0], "range_without_RPBE": [0.2, 0.2, 0.2]}}, "backward": {"rev-vdW-DF2_zero_point_change_to_the_top_eV": -0.05, "rev-vdW-DF2_prefactor_over_the_top_at_300_°C_per_s": "1.0e+13", "log10_rate_constant_per_s": {"rev-vdW-DF2": [6.4, 7.5, 8.4], "r²SCAN+rVV10": [5.8, 7.1, 8.0], "optB88-vdW": [6.7, 7.9, 8.6], "RPBE": [8.1, 9.0, 9.6], "range": [2.3, 1.9, 1.6], "range_without_RPBE": [0.9, 0.8, 0.6]}}}, "in_rev-vdW-DF2": {"apart": {"(CH3)3CNH2*": "N to 1 Mo", "O*": "O to 3 Mo", "(CH3)3CNH*": "N to 2 Mo", "OH*": "O to 3 Mo"}, "along_the_path": {"before": {"eV_against_the_top_on_the_structures_mesh": -1.06, "parting_N14–H15_Å": 1.03, "forming_H15–O17_Å": 2.03, "bonded": "N to 1 Mo; O to 3 Mo"}, "top": {"eV_against_the_top_on_the_structures_mesh": 0.0, "parting_N14–H15_Å": 1.75, "forming_H15–O17_Å": 1.04, "bonded": "N to 1 Mo; O to 3 Mo"}, "after": {"eV_against_the_top_on_the_structures_mesh": -0.17, "parting_N14–H15_Å": 3.19, "forming_H15–O17_Å": 0.97, "bonded": "N to 1 Mo; O to 3 Mo"}}, "at_the_top": {"bonds_to_the_slab_Å": {"N14–Mo(s)": [2.07], "O17–Mo(s)": [2.16, 2.2, 2.2]}, "own_bonds_Å": {"C1–C5": 1.54, "C5–C6": 1.53, "C5–C10": 1.54, "C5–N14": 1.49}, "bader_charge_e": -1.12, "bader_charges_e": {"C1": 0.02, "C5": 0.35, "C6": 0.0, "C10": 0.02, "N14": -1.11, "O17": -1.22}, "work_function_eV": {"clean": 4.84, "with_it": 4.05}, "d_band_centre_of_the_bonded_atoms_when_clean_eV": -0.21, "largest_move_of_a_slab_atom_Å": 0.25, "wavenumbers_cm-1": "139i 47 54 65 154 199 241 245 248 288 317 337 363 390 435 450 533 615 667 753 875 894 918 927 957 988 1011 1140 1157 1192 1298 1325 1344 1369 1401 1413 1420 1435 1447 1451 2457 2768 2904 2930 2939 2975 2995 2996 3002 3011 3305", "structure_Å": "C1 0.00 0.00 4.61; H2 0.82 -0.70 4.37; H3 0.44 0.98 4.83; H4 -0.51 -0.36 5.51; C5 -0.99 0.11 3.43; C6 -1.55 -1.27 3.12; H7 -2.35 -1.20 2.35; H8 -0.77 -1.97 2.78; H9 -2.03 -1.70 4.02; C10 -2.13 1.07 3.80; H11 -2.84 1.16 2.96; H12 -1.74 2.08 4.02; H13 -2.68 0.71 4.68; N14 -0.25 0.67 2.26; H15 1.17 -0.33 2.01; H16 0.22 1.53 2.59; O17 1.84 -0.80 1.38; Mo(s) -0.56 0.86 0.23; Mo(s) 3.24 -1.79 0.06; Mo(s) 2.23 0.88 0.01; Mo(s) 0.41 -1.74 0.00"}}, "notes_on_the_results": {"doubts": ["The minimum just before the top, with the reactants side by side, lies 0.14 eV below them apart, so the barrier from there is that much higher."]}, "run_times": ["a search for a fragment's poses with the learned potential PET-MAD (80 atoms): 191 s on 16 vCPUs (AMD EPYC).", "a search for a step's saddles with the learned potential PET-MAD (81 atoms): 1,083 s on 16 vCPUs (AMD EPYC).", "rev-vdW-DF2 search for a saddle and its ends in our DFT code, with the learned potential PET-MAD choosing the steps, 2 runs (81 atoms): 412 to 1,088 s each on 16 vCPUs (AMD EPYC).", "rev-vdW-DF2 relaxation of a slab in our DFT code (64 atoms): 29 s on 16 vCPUs (AMD EPYC).", "rev-vdW-DF2 single point on a slab in our DFT code, with a search for lower electronic states, 3 runs (64 to 81 atoms): 20 to 377 s each on 16 vCPUs (AMD EPYC).", "r²SCAN+rVV10 single point on a slab in our DFT code, with a search for lower electronic states, 2 runs (64 to 81 atoms): 166 to 202 s each on 16 vCPUs (AMD EPYC).", "optB88-vdW single point on a slab in our DFT code, with a search for lower electronic states, 2 runs (64 to 81 atoms): 41 to 59 s each on 16 vCPUs (AMD EPYC).", "RPBE single point on a slab in our DFT code, with a search for lower electronic states, 2 runs (64 to 81 atoms): 45 to 58 s each on 16 vCPUs (AMD EPYC).", "searches for saddles and their ends with a learned potential, and not DFT (81 atoms): 20 s on one shared H100.", "rev-vdW-DF2 force constants of an adsorbate by finite differences in our DFT code, 3 runs (81 atoms): 591 to 789 s each on 16 vCPUs (AMD EPYC)."]}